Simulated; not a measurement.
{"formula": "Na3La2ScTe6", "space_group": "C2/m", "property": "orbital make-up of the electronic states", "method": {"name": "r²SCAN+rVV10, with Löwdin's projections of the states", "program": "our DFT code", "known_error": "In our tests on 61 crystals, our DFT code and VASP agreed within 0.05 eV on a centre and 1 point on a share nine times in ten, but another choice of orbitals often changes a share by 10 to 60% of itself, and typically moves a centre by 0.1 eV, or by 0.3 for an early metal's d and 0.7 for a metal's p."}, "notes": ["Our DFT code projects the states on free atoms' orbitals, made orthogonal by Löwdin's method, and our own script averages over energy, so counts and shares are approximate.", "A shell's centre is the mean energy of the middle 80% of its filled states, over all its element's atoms, and its marks are the means around their 10% and 90% points. Its count includes its share of the bonds, so a formally empty shell has one too.", "Energies are from the valence-band top, and states are counted down to −12 eV, or −17 for La 5d, Sc 3d, Te 5s and Te 5p. A shell may have gaps between its marks, so its centre is a mean and needn't be a level. Weight in a distant band can pull a mark far out, and the centre too.", "The shares of the highest filled and the lowest empty state are means over any states that are degenerate with them. Those within 0.3 eV can differ, since a flatter band nearby can outweigh that state.", "The rest of the states lies in shells that aren't named, such as most elements' outer s, or in no orbital, as between the atoms. Most metals' empty p shells aren't projected on, so their neighbours' counts and shares take in part of that weight.", "The d shells of La and Sc are wide enough to take in part of the neighbours' states, so their weight in the filled states can be too high.", "The f shell of La is empty in the free atom, so its count is mixed in from other states, and its weight in the filled states depends much on the projection.", "These states are calculated without spin–orbit coupling, which would split Te 5p.", "The remaining notes are on the crystal's structure and ground state.", "The gap in r²SCAN+rVV10 is typically 20 to 30% too narrow, by our tests.", "With spin–orbit coupling a gap in r²SCAN+rVV10 is usually too narrow, so it needn't be nearer the real one than the gap without."], "structure": {"cell": {"a": 7.778, "b": 13.479, "c": 7.836, "beta": 109.45}, "sites": [["Na", "2a", 0, 0, 0], ["Na", "4g", 0, 0.3278, 0], ["La", "4h", 0, 0.1659, 0.5], ["Sc", "2d", 0, 0.5, 0.5], ["Te", "4i", 0.2691, 0, 0.7372], ["Te", "8j", 0.2351, 0.344, 0.7381]], "relaxed_in": "r²SCAN+rVV10", "starting_structure": "a calculated one from the Alexandria database"}, "values": {"filled_shells": {"La 5d": {"electrons_per_atom": 1.8, "centre_eV": null, "lower_mark_eV": null, "upper_mark_eV": -0.9}, "La 4f": {"electrons_per_atom": 0.2, "centre_eV": -0.91, "lower_mark_eV": -3.2, "upper_mark_eV": -0.3}, "Sc 3d": {"electrons_per_atom": 1.6, "centre_eV": -1.68, "lower_mark_eV": null, "upper_mark_eV": -1.0}, "Te 5s": {"electrons_per_atom": 1.8, "centre_eV": -9.98, "lower_mark_eV": -10.3, "upper_mark_eV": -9.5}, "Te 5p": {"electrons_per_atom": 4.8, "centre_eV": -1.57, "lower_mark_eV": -2.7, "upper_mark_eV": -0.5}}, "shares_within_0.3_eV_of_the_valence_band_top_percent": {"Te 5p": 89, "La 4f": 5, "La 5d": 2, "Sc 3d": 1, "the rest": 2}, "shares_within_0.3_eV_of_the_conduction_band_bottom_percent": {"Sc 3d": 41, "La 5d": 41, "Te 5p": 7, "La 4f": 2, "the rest": 9}, "shares_of_the_highest_filled_state_percent": {"Te 5p": 91, "La 4f": 7, "the rest": 1}, "shares_of_the_lowest_empty_state_percent": {"La 5d": 45, "Sc 3d": 39, "Te 5p": 5, "Te 5s": 1, "the rest": 10}}, "ground_state": {"method": "r²SCAN+rVV10", "program": "our DFT code", "energy_above_hull_meV_per_atom": 18, "magnetic_order": "none"}, "notes_on_the_results": {"notes": ["Part of La 5d lies far down, among the s bands, which pull its lower mark down to −8.8 eV, and can pull its centre too, which comes out at −2.38 eV, so neither is given as a value.", "Part of Sc 3d lies far down, among the s bands, which pull its lower mark down to −5.6 eV, so that isn't given as a value."]}, "run_times": {"this_property": ["Our DFT code, r²SCAN+rVV10 single point with density of states (12 atoms, 4×4×4 k-mesh, 648-point k-mesh for the density of states): 47 s on 16 vCPUs (Intel Xeon)."]}}